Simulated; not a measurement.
{"formula": "Ba3Gd2IrO9", "space_group": "P-3m1", "property": "band gap", "method": {"name": "HSE06, without phonons or spin–orbit coupling", "program": "dft", "known_error": "In our one test on a magnet of a 4d or 5d metal HSE06's gap was about 2 eV wider than the measured one, and in 44 magnetic insulators of 3d metals it missed by 0.7 eV on average."}, "notes": ["The least direct gap is taken within one spin.", "Spin–orbit coupling, which is left out, may change this gap.", "The remaining notes are on the crystal's structure and ground state.", "The magnetic orders were compared without spin–orbit coupling, which is strong on Ir, and can change which is lowest.", "r²SCAN can choose the wrong magnetic order, or give one to a crystal that really has none."], "values": {"band_gap_eV": 1.68, "gap_type": "indirect", "valence_top_at": "Γ", "conduction_bottom_at": "L", "least_direct_gap_eV": 1.71, "least_direct_gap_at": "Γ", "band_gap_with_spin_orbit_eV": null}, "structure": {"cell": {"a": 6.082, "c": 7.393}, "sites": [["Ba", "1a", 0, 0, 0], ["Ba", "2d", "1/3", "2/3", 0.3169], ["Gd", "2d", "1/3", "2/3", 0.8251], ["Ir", "1b", 0, 0, 0.5], ["O", "3e", 0.5, 0, 0], ["O", "6i", 0.1506, 0.8494, 0.649]], "relaxed_in": "r²SCAN", "starting_structure": "a guess, made by putting other elements into another crystal's structure, and relaxing or resizing it with learned potentials"}, "ground_state": {"method": "r²SCAN", "program": "dft", "energy_above_hull_meV_per_atom": 2, "band_gap_eV": 0.65, "band_gap_with_spin_orbit_eV": 0.58, "magnetic_order": "ferrimagnetic"}, "notes_on_the_results": {"notes": ["Both edges belong to the majority spin.", "HSE06 with spin–orbit coupling isn't set up here for magnets. The change that the coupling makes in r²SCAN would leave a gap of 1.61 eV, but what it does to this partly filled shell there needn't hold in HSE06."]}, "run_times": {"this_property": ["HSE06 single point with band energies (15 atoms, 36 k-points, bands at 6 k-points, spin-polarised): 34 s on 16 vCPUs (AMD EPYC)."]}}